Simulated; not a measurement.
{"formula": "Ca6Ge2N", "space_group": "Fm-3m", "property": "magnetic ground state among collinear orders", "method": {"name": "r²SCAN", "program": "dft", "known_error": "On insulators without a U in our tests, it told rightly whether a magnet has a net moment or is an antiferromagnet in 124 of 135, missed measured ordered moments by 0.4 μB on average, and gave an order to 9 of 22 that really have none. Its competing phases and elements may have used any of our builds. Put on one zero, their energies agreed within 0.13 meV per atom in nine of ten, but about one magnetic run in fifty ended in another state."}, "notes": ["The moments are spins alone, and a site's is that within a sphere whose radius is about 0.4 of its atom's shortest bond."], "caution": "Some of these results are doubtful; see the notes after them.", "structure": {"cell": {"a": 9.628}, "sites": [["Ca", "24e", 0.241, 0, 0], ["Ge", "8c", 0.25, 0.25, 0.25], ["N", "4a", 0, 0, 0]], "relaxed_in": "r²SCAN", "starting_structure": "a calculated one from the Alexandria database"}, "values": {"magnetic_order": "antiferromagnetic", "kind_of_order_is_decided_in_this_method": false, "net_moment_μB_per_formula_unit": 0.0, "site_moments_μB": {"Ca": [0.02, -0.02], "Ge": [0.02, -0.02]}, "list_of_orders": [{"order": "the ground state's order (spins opposed in half of the Ca–Ca pairs at 3.28 Å and all at 4.64 Å)", "energy_meV_per_magnetic_atom": -0.7}, {"order": "parallel spins", "energy_meV_per_magnetic_atom": 0}, {"order": "spins opposed in 2/3 of the Ca–Ca pairs at 3.28 Å and none at 4.64 Å", "energy_meV_per_magnetic_atom": 0.1}]}, "ground_state": {"method": "r²SCAN", "program": "dft", "energy_above_hull_meV_per_atom": 29}, "notes_on_the_results": {"notes": ["By their coarse meshes of k-points, the list's energies can be several meV off.", "The crystal lies 29 meV per atom above another structure of this formula, one from Alexandria in space group P2_1/c.", "The magnetic order is undecided, since the lowest states are too close to rank with confidence. One of them has a net moment of 1.0 μB per formula unit, and the values are for another. Spins are opposed in half of the Ca–Ca pairs at 3.28 Å and in 1/4 of the Ca–Ge pairs at 3.41 Å. Each spin is spread over several atoms or lies between them. The spin density's absolute value adds up to 0.95 μB per formula unit, and the moments within atomic spheres, without their signs, to 0.14. The state that counts as parallel spins has a net moment of 1.00 μB per formula unit.", "This is the lowest state found from nine collinear starts. The list's distances and energies, per Ca or Ge atom, are from rougher runs with fewer k-points, on the structure relaxed from parallel spins. With the full k-points, and relaxed only where that promised a gain, this state lies 0.3 meV per Ca or Ge atom below parallel spins. Relaxing this order promised next to no gain, so its structure is the one to which the parallel start relaxed. Most of the moment lies outside the spheres of the atoms that count as magnetic, so these energies aren't couplings between those atoms' spins. The list leaves out the starts that lost their opposed spins, or that were compared only on other k-points. In the list, the state at 0 is a metal. On the structure relaxed from parallel spins, this order lies 0.3 meV per Ca or Ge atom below them with the full k-points, and 0.3 below them with a finer mesh."]}}